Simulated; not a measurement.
{"formula": "NbCrIr6", "space_group": "P-6m2", "property": "orbital make-up of the electronic states", "method": {"name": "r²SCAN, with Löwdin's projections of the states", "program": "our DFT code", "known_error": "In our tests on 61 crystals, our DFT code and VASP agreed within 0.05 eV on a centre and 1 point on a share nine times in ten, but another choice of orbitals often changes a share by 10 to 60% of itself, and typically moves a centre by 0.1 eV, or by 0.3 for an early metal's d and 0.7 for a metal's p."}, "notes": ["Our DFT code projects the states on free atoms' orbitals, made orthogonal by Löwdin's method, and our own script averages over energy, so counts and shares are approximate.", "A shell's centre is the mean energy of the middle 80% of its filled states, over all its element's atoms, and its marks are the means around their 10% and 90% points. Its count includes its share of the bonds, so a formally empty shell has one too.", "Energies are from the Fermi level, and states are counted down to −12 eV, or −17 for Nb 4d and Cr 3d. A shell may have gaps between its marks, so its centre is a mean and needn't be a level. Weight in a distant band can pull a mark far out, and the centre too.", "Densities of states are of both spins, and are converged to about 5%, except beside narrow peaks and in dips. Those at the Fermi level are averaged over about 0.1 eV, so beside a steep edge they take in its tail.", "The rest of the states lies in shells that aren't named, such as most elements' outer s, or in no orbital, as between the atoms. Most metals' empty p shells aren't projected on, so their neighbours' counts and shares take in part of that weight.", "These states are calculated without spin–orbit coupling, which would split Ir 5d.", "The remaining notes are on the crystal's structure and ground state.", "r²SCAN puts the magnetic metals Cr, Fe and Co too low in energy beside many of their compounds, so one that has been made can seem unstable, most of all where that element is among its competing phases.", "r²SCAN can give a metal moments that are too large, or that the real one lacks, and can choose the wrong order."], "structure": {"cell": {"a": 5.494, "c": 4.387}, "sites": [["Nb", "1a", 0, 0, 0], ["Cr", "1d", "1/3", "2/3", 0.5], ["Ir", "3j", 0.4971, 0.5029, 0], ["Ir", "3k", 0.8297, 0.1703, 0.5]], "relaxed_in": "r²SCAN", "starting_structure": "a calculated one from the Open Quantum Materials Database"}, "values": {"filled_shells": {"Nb 4d": {"electrons_per_atom": 4.2, "centre_eV": -3.67, "lower_mark_eV": -6.8, "upper_mark_eV": -1.1}, "Cr 3d": {"electrons_per_atom": 5.0, "centre_eV": -2.51, "lower_mark_eV": -5.7, "upper_mark_eV": -0.7}, "Ir 5d": {"electrons_per_atom": 7.8, "centre_eV": -3.77, "lower_mark_eV": -6.4, "upper_mark_eV": -1.1}}, "states_at_the_fermi_level_per_eV_per_atom": 0.59, "mean_states_per_eV_per_atom_in_ranges_from_the_fermi_level": {"−1.5 to 0 eV": 0.85, "−0.3 to 0 eV": 0.58, "0 to 0.3 eV": 0.61, "0 to 1.5 eV": 0.79}, "shares_at_the_fermi_level_percent": {"Ir 5d": 67, "Cr 3d": 21, "Nb 4d": 4, "the rest": 8}, "states_at_the_fermi_level_per_eV_per_atom_of_its_element": {"Nb 4d": 0.2, "Cr 3d": 0.97, "Ir 5d": 0.53}}, "ground_state": {"method": "r²SCAN", "program": "our DFT code", "energy_above_hull_meV_per_atom": 51, "magnetic_order": "antiferromagnetic"}, "notes_on_the_results": {"notes": ["Within 1.5 eV of the Fermi level the density of states, per eV and atom and averaged over about 0.1 eV, is highest (1.25) at −1.25 eV. Within 1.5 eV of the Fermi level it is lowest (0.48) at −0.50 eV."]}, "run_times": {"this_property": ["Our DFT code, r²SCAN single point with density of states (16 atoms, 256 k-points, 1,568-point k-mesh for the density of states, spin-polarised): 85 s on 16 vCPUs (AMD EPYC)."]}}